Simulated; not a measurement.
{"formula": "CsTlAsH", "space_group": "P3m1", "property": "Bader charges", "method": {"name": "r²SCAN+rVV10, with Bader's analysis of the density", "program": "our DFT code", "known_error": "In our tests on over 100 crystals, our DFT code's and VASP's mean charges of an element differed by 0.01 e in the median, and by about 0.3 e at most, in perchlorates, where our DFT code's match a calculation with all the electrons."}, "notes": ["A Bader charge is not an oxidation state: in a salt it's usually smaller, and in an alloy it also counts how the atoms share the space.", "Our own script averages the atoms' charges, and gives any maximum of the density on a bond between two like atoms of a non-metal or metalloid to those atoms.", "The values leave out spin–orbit coupling.", "The remaining notes are on the crystal's structure and ground state.", "Without spin–orbit coupling, a narrow gap in r²SCAN+rVV10 of a compound of Sb, Te, Hg or Tl can be too wide as well as too narrow."], "structure": {"cell": {"a": 4.824, "c": 6.148}, "sites": [["Cs", "1a", 0, 0, 0], ["Tl", "1b", "1/3", "2/3", 0.4344], ["As", "1c", "2/3", "1/3", 0.6178], ["H", "1c", "2/3", "1/3", 0.8695]], "relaxed_in": "r²SCAN+rVV10", "starting_structure": "a calculated one from the Alexandria database"}, "values": {"mean_charges_e": {"Cs": 0.73, "Tl": 0.1, "As": -0.46, "H": -0.37}, "mean_basin_volumes_Å3": {"Cs": 39.6, "Tl": 39.5, "As": 35.0, "H": 9.8}}, "ground_state": {"method": "r²SCAN+rVV10", "program": "our DFT code", "energy_above_hull_meV_per_atom": 70, "magnetic_order": "none"}, "run_times": {"this_property": ["Our DFT code, r²SCAN+rVV10 single point with Bader charges (4 atoms, 384 k-points): 20 s on 4 vCPUs (Intel Xeon)."]}}